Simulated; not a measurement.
{"formula": "LaIn2Ge", "space_group": "P4/mmm", "property": "relaxed structure and formation energy", "method": {"name": "r²SCAN", "program": "dft", "known_error": "On alloys and other crystals with few anions or none in our tests, it missed measured formation enthalpies by 0.05 eV per atom and volumes by 1.5% on average. Its competing phases and elements may have used any of our builds. Put on one zero, their energies agreed within 0.13 meV per atom in nine of ten, but about one magnetic run in fifty ended in another state."}, "notes": ["A learned potential took the relaxation's first steps, and DFT finished it. No distortion of lower symmetry was looked for, except any that an order of spins or orbitals brings, so the crystal may be unstable against one.", "The hull is built from a list of measured and predicted phases of these elements, in the same method. Most of those were relaxed by a learned potential and then loosely by DFT, which in a few left the potential's cell as it was.", "The states at the Fermi level are averaged over about 0.1 eV.", "The formation energy is relative to double hcp La, tetragonal In and diamond Ge."], "structure": {"cell": {"a": 4.504, "c": 4.995}, "sites": [["La", "1a", 0, 0, 0], ["In", "2e", 0, 0.5, 0.5], ["Ge", "1c", 0.5, 0.5, 0]], "relaxed_in": "r²SCAN", "before_relaxation": {"source": "a calculated one from the Alexandria database", "space_group": "P4/mmm", "cell": {"a": 4.509, "c": 5.024}, "sites": [["La", "1a", 0, 0, 0], ["In", "2e", 0, 0.5, 0.5], ["Ge", "1c", 0.5, 0.5, 0]]}}, "values": {"formation_energy_eV_per_atom": -0.539, "energy_above_hull_meV_per_atom": 51, "cohesive_energy_eV_per_atom": 3.69, "band_gap_eV": 0.0, "states_at_fermi_level_per_eV_per_atom": 0.43, "unenhanced_sommerfeld_coefficient_mJ_per_K2_per_mol_of_atoms": 1.0, "density_g_per_cm3": 7.23, "volume_Å3_per_atom": 25.33, "magnetic_order": "none", "dimensions_of_bonding": 3, "is_polar": false, "nearest_neighbours_Å": {"In–In": 3.18, "La–Ge": 3.18}, "neighbours": {"La": "4 Ge at 3.18 Å and 8 In at 3.36 Å [cuboctahedron]", "In": "4 In at 3.18 Å, 4 La at 3.36 Å and 4 Ge at 3.36 Å [cuboctahedron]", "Ge": "4 La at 3.18 Å and 8 In at 3.36 Å [cuboctahedron]"}, "lowest_mixture_of_other_formulas": [{"formula": "LaIn3", "space_group": "P6_3/mmc", "share_of_atoms": 0.667, "formation_energy_eV_per_atom": -0.598, "structure_is_by_analogy": true}, {"formula": "La6Ge11", "space_group": "P2_1/c", "share_of_atoms": 0.236, "formation_energy_eV_per_atom": -0.808, "structure_is_from": "the Materials Project"}, {"formula": "Ge", "share_of_atoms": 0.097}], "energy_above_that_mixture_meV_per_atom": 51}, "notes_on_the_results": {"notes": ["Another structure of this formula, one built by analogy with a form of LaIn₂Pb, in space group P4mm, lies 42 meV per atom below the crystal. That structure has a formation energy of −0.581 eV per atom and 26.3 Å³ per atom, and is listed with 4 atoms in its primitive cell. On its own mesh of k-points, that structure's gap is zero in r²SCAN.", "The relaxed crystal is itself among the listed phases, one from Alexandria.", "No lower state came from starting with parallel or opposed spins."]}, "run_times": {"relaxation_and_ground_state": ["The learned potential PET-MAD, first guess at the structure, which DFT may not use (4 atoms): 10 s on 4 vCPUs (AMD EPYC).", "r²SCAN single point, 12 runs: from 5 s (4 atoms, 5×5×5 k-mesh, spin-polarised) to 19 s (4 atoms, 320 k-points, spin-polarised, light settings) on 4 vCPUs, summing to 1.9 min.", "r²SCAN relaxation (4 atoms, 360 k-points, 4 steps): 8 s on 4 vCPUs (AMD EPYC).", "r²SCAN relaxation (4 atoms, 2,178 k-points, 5 steps): 8 s on 16 vCPUs (Intel Xeon).", "r²SCAN single point with band energies (4 atoms, 432 k-points, bands at 209 k-points): 15 s on 4 vCPUs (Intel Xeon).", "Together these used 12 vCPU-minutes."]}}